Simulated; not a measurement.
{"formula": "ZnInAlTe2Se2", "space_group": "P1", "property": "band gap", "method": {"name": "HSE06, without phonons or spin–orbit coupling, but for the values that name the coupling", "program": "dft", "known_error": "In our tests on 150 semiconductors to which it gave 1 to 4 eV, HSE06 missed the measured gap by 0.3 eV on average, and was up to about 1 eV too narrow in ionic ones."}, "notes": ["The change that spin–orbit coupling makes to the gap is from HSE06 made self-consistent with it.", "In our tests on 16 gaps under 4 eV, HSE06 with the coupling was 0.2 eV narrower than measured on average, and it can be 1 eV narrower in an ionic crystal."], "values": {"band_gap_eV": 2.11, "gap_type": "direct", "valence_top_at": "Γ", "conduction_bottom_at": "Γ", "least_direct_gap_eV": 2.11, "band_gap_with_spin_orbit_eV": 1.96, "least_direct_gap_with_spin_orbit_eV": 1.96}, "structure": {"cell": {"a": 5.735, "b": 5.843, "c": 7.154, "alpha": 112.98, "beta": 113.24, "gamma": 90.08}, "sites": [["Zn", "1a", 0, 0, 0], ["In", "1a", 0.2698, 0.7639, 0.4976], ["Al", "1a", 0.4985, 0.5338, 0.9952], ["Te", "1a", 0.0924, 0.167, 0.7368], ["Te", "1a", 0.8464, 0.37, 0.2586], ["Se", "1a", 0.3969, 0.8993, 0.2369], ["Se", "1a", 0.6493, 0.6235, 0.7569]], "relaxed_in": "r²SCAN+rVV10", "starting_structure": "a calculated one from the Open Quantum Materials Database"}, "ground_state": {"method": "r²SCAN+rVV10", "program": "dft", "energy_above_hull_meV_per_atom": 53, "band_gap_eV": 1.72, "band_gap_with_spin_orbit_eV": 1.59, "magnetic_order": "none"}, "run_times": {"this_property": ["HSE06 single point (7 atoms, 4×4×4 k-mesh): 22 s on 16 vCPUs (AMD EPYC).", "HSE06 single point with band energies (7 atoms, 3×3×3 k-mesh, bands at 1 k-point): 13 s on 16 vCPUs (AMD EPYC).", "HSE06+SOC single point with band energies (7 atoms, 3×3×3 k-mesh, bands at 1 k-point): 1.9 min on 16 vCPUs (AMD EPYC).", "Together these used 40 vCPU-minutes."]}}